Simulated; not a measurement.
{"series": "Ions by the loss of X from GeMe3X, in the gas", "what_changes": "the ligand X", "about": "These values are gathered from the members' own records, and the series may have further members that aren't given here. A pair of members is compared in the methods that have both. The methods disagree on it if two put it in opposite orders, each by more than any stated margin, and it's otherwise too close to tell if one is within that margin. Signs are counted likewise. A percentage is null where the mean size is within the margin. Agreement between methods doesn't show that they're right.", "quantities": [{"quantity": "the threshold at 0 K of dissociative attachment, with the electron on what is lost, in eV", "methods_and_checks": ["A threshold is the least energy that an electron has to bring for the parts at rest, with no barrier or resonance calculated, and a negative one means that the step gives out energy. Single points in PySCF, in a triple-zeta basis with diffuse functions (quadruple zeta for CCSD(T)), on ωB97X-D3(BJ) structures, with a shared spin–orbit shift and, unless the value is vertical, zero-point energy. A member may never have been made. Each ion has the lowest form that any start reached. Other isomers weren't searched for, and may lie lower. Thresholds of attachment aren't checked against measurements."], "members": [{"member": "e⁻ + GeCpMe3 → GeMe3 + Cp⁻ (X = Cp)", "ωB97M-V": 0.98, "PBE0-D3(BJ)": 0.97, "r²SCAN-D4": 0.88, "B2GP-PLYP-D3(BJ)": 1.04}, {"member": "e⁻ + Ge(allyl)Me3 → GeMe3 + allyl⁻ (X = allyl, allyl)", "ωB97M-V": 2.3, "PBE0-D3(BJ)": 2.26, "r²SCAN-D4": 2.13, "B2GP-PLYP-D3(BJ)": 2.36, "CCSD(T)": 2.41}, {"member": "e⁻ + GeHMe3 → GeMe3 + H⁻ (X = H)", "ωB97M-V": 2.85, "PBE0-D3(BJ)": 2.91, "r²SCAN-D4": 2.83, "B2GP-PLYP-D3(BJ)": 3.06, "CCSD(T)": 2.95}, {"member": "e⁻ + GeMe4 → GeMe3 + CH3⁻ (X = Me)", "ωB97M-V": 3.39, "PBE0-D3(BJ)": 3.42, "r²SCAN-D4": 3.3, "B2GP-PLYP-D3(BJ)": 3.45, "CCSD(T)": 3.43}, {"member": "e⁻ + GeMe3Et → GeMe3 + C2H5⁻ (X = Et)", "ωB97M-V": 3.51, "PBE0-D3(BJ)": 3.54, "r²SCAN-D4": 3.41, "B2GP-PLYP-D3(BJ)": 3.59, "CCSD(T)": 3.57}, {"member": "e⁻ + GeMe3(iPr) → GeMe3 + iPr⁻ (X = iPr, isopropyl)", "ωB97M-V": 3.43, "PBE0-D3(BJ)": 3.4, "r²SCAN-D4": 3.24, "B2GP-PLYP-D3(BJ)": 3.49, "CCSD(T)": 3.48}, {"member": "e⁻ + GeMe3(tBu) → GeMe3 + tBu⁻ (X = tBu, tert-butyl)", "ωB97M-V": 3.22, "PBE0-D3(BJ)": 3.14, "r²SCAN-D4": 2.96, "B2GP-PLYP-D3(BJ)": 3.25}, {"member": "e⁻ + GeMe3(CH2tBu) → GeMe3 + CH2tBu⁻ (X = CH2tBu, neopentyl)", "ωB97M-V": 3.2, "PBE0-D3(BJ)": 3.21, "r²SCAN-D4": 3.05, "B2GP-PLYP-D3(BJ)": 3.27}, {"member": "e⁻ + GeMe3(CH2Ph) → GeMe3 + CH2Ph⁻ (X = CH2Ph, benzyl)", "ωB97M-V": 2.12, "PBE0-D3(BJ)": 2.05, "r²SCAN-D4": 1.89, "B2GP-PLYP-D3(BJ)": 2.18}, {"member": "e⁻ + GeMe3(CF3) → GeMe3 + CF3⁻ (X = CF3, trifluoromethyl)", "ωB97M-V": 1.77, "PBE0-D3(BJ)": 1.87, "r²SCAN-D4": 1.79, "B2GP-PLYP-D3(BJ)": 1.86}, {"member": "e⁻ + GeMe3(vinyl) → GeMe3 + C2H3⁻ (X = vinyl, vinyl)", "ωB97M-V": 3.08, "PBE0-D3(BJ)": 3.14, "r²SCAN-D4": 3.03, "B2GP-PLYP-D3(BJ)": 3.2, "CCSD(T)": 3.18}, {"member": "e⁻ + GeMe3(SiH3) → GeMe3 + SiH3⁻ (X = SiH3, silyl)", "ωB97M-V": 1.71, "PBE0-D3(BJ)": 1.77, "r²SCAN-D4": 1.69, "B2GP-PLYP-D3(BJ)": 1.91, "CCSD(T)": 1.81}, {"member": "e⁻ + GeMe3(SiMe3) → GeMe3 + SiMe3⁻ (X = SiMe3, trimethylsilyl)", "ωB97M-V": 2.36, "PBE0-D3(BJ)": 2.44, "r²SCAN-D4": 2.34, "B2GP-PLYP-D3(BJ)": 2.5}, {"member": "e⁻ + GeMe3(SiCl3) → GeMe3 + SiCl3⁻ (X = SiCl3, trichlorosilyl)", "ωB97M-V": 0.35, "PBE0-D3(BJ)": 0.48, "r²SCAN-D4": 0.43, "B2GP-PLYP-D3(BJ)": 0.55}, {"member": "e⁻ + GeMe3F → GeMe3 + F⁻ (X = F)", "ωB97M-V": 2.43, "PBE0-D3(BJ)": 2.38, "r²SCAN-D4": 2.41, "B2GP-PLYP-D3(BJ)": 2.41, "CCSD(T)": 2.49}, {"member": "e⁻ + GeMe3Cl → GeMe3 + Cl⁻ (X = Cl)", "ωB97M-V": 0.92, "PBE0-D3(BJ)": 0.93, "r²SCAN-D4": 0.87, "B2GP-PLYP-D3(BJ)": 0.97, "CCSD(T)": 0.98}, {"member": "e⁻ + GeMe3Br → GeMe3 + Br⁻ (X = Br)", "ωB97M-V": 0.59, "PBE0-D3(BJ)": 0.61, "r²SCAN-D4": 0.53, "B2GP-PLYP-D3(BJ)": 0.66, "CCSD(T)": 0.62}, {"member": "e⁻ + GeMe3I → GeMe3 + I⁻ (X = I)", "ωB97M-V": 0.19, "PBE0-D3(BJ)": 0.23, "r²SCAN-D4": 0.13, "B2GP-PLYP-D3(BJ)": 0.31, "CCSD(T)": 0.22}, {"member": "e⁻ + GeMe3(NCO) → GeMe3 + NCO⁻ (X = NCO, isocyanato)", "ωB97M-V": 1.04, "PBE0-D3(BJ)": 1.07, "r²SCAN-D4": 1.02, "B2GP-PLYP-D3(BJ)": 1.09, "CCSD(T)": 1.04}, {"member": "e⁻ + GeMe3(NH2) → GeMe3 + NH2⁻ (X = NH2, amido)", "ωB97M-V": 3.12, "PBE0-D3(BJ)": 3.12, "r²SCAN-D4": 3.02, "B2GP-PLYP-D3(BJ)": 3.13, "CCSD(T)": 3.13}, {"member": "e⁻ + GeMe3(NHMe) → GeMe3 + NHMe⁻ (X = NHMe, methylamido)", "ωB97M-V": 3.09, "PBE0-D3(BJ)": 3.07, "r²SCAN-D4": 2.96, "B2GP-PLYP-D3(BJ)": 3.15, "CCSD(T)": 3.15}, {"member": "e⁻ + GeMe3(NHtBu) → GeMe3 + NHtBu⁻ (X = NHtBu, tert-butylamido)", "ωB97M-V": 2.79, "PBE0-D3(BJ)": 2.76, "r²SCAN-D4": 2.61, "B2GP-PLYP-D3(BJ)": 2.84}, {"member": "e⁻ + GeMe3(NMe2) → GeMe3 + NMe2⁻ (X = NMe2, dimethylamido)", "ωB97M-V": 2.76, "PBE0-D3(BJ)": 2.68, "r²SCAN-D4": 2.54, "B2GP-PLYP-D3(BJ)": 2.82, "CCSD(T)": 2.86}, {"member": "e⁻ + GeMe3(NEtMe) → GeMe3 + NEtMe⁻ (X = NEtMe, ethylmethylamido)", "ωB97M-V": 2.62, "PBE0-D3(BJ)": 2.54, "r²SCAN-D4": 2.39, "B2GP-PLYP-D3(BJ)": 2.68}, {"member": "e⁻ + GeMe3(NEt2) → GeMe3 + NEt2⁻ (X = NEt2, diethylamido)", "ωB97M-V": 2.52, "PBE0-D3(BJ)": 2.44, "r²SCAN-D4": 2.27, "B2GP-PLYP-D3(BJ)": 2.58}, {"member": "e⁻ + GeMe3(NiPr2) → GeMe3 + NiPr2⁻ (X = NiPr2, diisopropylamido)", "ωB97M-V": 2.4, "PBE0-D3(BJ)": 2.32, "r²SCAN-D4": 2.13, "B2GP-PLYP-D3(BJ)": 2.44}, {"member": "e⁻ + GeMe3(NC4H8) → GeMe3 + NC4H8⁻ (X = NC4H8, pyrrolidino)", "ωB97M-V": 2.72, "PBE0-D3(BJ)": 2.63, "r²SCAN-D4": 2.46, "B2GP-PLYP-D3(BJ)": 2.76}, {"member": "e⁻ + GeMe3(NSi2H6) → GeMe3 + NSi2H6⁻ (X = NSi2H6, disilylamido)", "ωB97M-V": 1.2, "PBE0-D3(BJ)": 1.19, "r²SCAN-D4": 1.03, "B2GP-PLYP-D3(BJ)": 1.36, "CCSD(T)": 1.28}, {"member": "e⁻ + GeMe3(OH) → GeMe3 + OH⁻ (X = OH, hydroxo)", "ωB97M-V": 2.84, "PBE0-D3(BJ)": 2.82, "r²SCAN-D4": 2.78, "B2GP-PLYP-D3(BJ)": 2.83, "CCSD(T)": 2.86}, {"member": "e⁻ + GeMe3(OMe) → GeMe3 + OCH3⁻ (X = OMe, methoxo)", "ωB97M-V": 2.51, "PBE0-D3(BJ)": 2.42, "r²SCAN-D4": 2.36, "B2GP-PLYP-D3(BJ)": 2.55, "CCSD(T)": 2.6}, {"member": "e⁻ + GeMe3(OiPr) → GeMe3 + OiPr⁻ (X = OiPr, isopropoxo)", "ωB97M-V": 2.33, "PBE0-D3(BJ)": 2.24, "r²SCAN-D4": 2.15, "B2GP-PLYP-D3(BJ)": 2.37}, {"member": "e⁻ + GeMe3(OtBu) → GeMe3 + OtBu⁻ (X = OtBu, tert-butoxo)", "ωB97M-V": 2.24, "PBE0-D3(BJ)": 2.16, "r²SCAN-D4": 2.06, "B2GP-PLYP-D3(BJ)": 2.28}, {"member": "e⁻ + GeMe3(OCH2CF3) → GeMe3 + OCH2CF3⁻ (X = OCH2CF3, 2,2,2-trifluoroethoxo)", "ωB97M-V": 1.71, "PBE0-D3(BJ)": 1.63, "r²SCAN-D4": 1.57, "B2GP-PLYP-D3(BJ)": 1.76}, {"member": "e⁻ + GeMe3(OPh) → GeMe3 + OPh⁻ (X = OPh, phenoxo)", "ωB97M-V": 1.17, "PBE0-D3(BJ)": 1.06, "r²SCAN-D4": 0.98, "B2GP-PLYP-D3(BJ)": 1.21}, {"member": "e⁻ + GeMe3(OSiH3) → GeMe3 + SiH3O⁻ (X = OSiH3, siloxo)", "ωB97M-V": 1.63, "PBE0-D3(BJ)": 1.58, "r²SCAN-D4": 1.5, "B2GP-PLYP-D3(BJ)": 1.71, "CCSD(T)": 1.69}, {"member": "e⁻ + GeMe3(OSiMe3) → GeMe3 + OSiMe3⁻ (X = OSiMe3, trimethylsiloxo)", "ωB97M-V": 1.88, "PBE0-D3(BJ)": 1.87, "r²SCAN-D4": 1.77, "B2GP-PLYP-D3(BJ)": 1.95}, {"member": "e⁻ + GeMe3(SMe) → GeMe3 + SMe⁻ (X = SMe, methanethiolato)", "ωB97M-V": 1.57, "PBE0-D3(BJ)": 1.63, "r²SCAN-D4": 1.54, "B2GP-PLYP-D3(BJ)": 1.67, "CCSD(T)": 1.63}, {"member": "e⁻ + GeMe3(StBu) → GeMe3 + StBu⁻ (X = StBu, tert-butanethiolato)", "ωB97M-V": 1.35, "PBE0-D3(BJ)": 1.41, "r²SCAN-D4": 1.29, "B2GP-PLYP-D3(BJ)": 1.45}, {"member": "e⁻ + GeMe3(O2CH) → GeMe3 + O2CH⁻ (X = O2CH, formato)", "ωB97M-V": 1.12, "PBE0-D3(BJ)": 1.03, "r²SCAN-D4": 1.01, "B2GP-PLYP-D3(BJ)": 1.14, "CCSD(T)": 1.18}, {"member": "e⁻ + GeMe3(OAc) → GeMe3 + OAc⁻ (X = OAc, acetato)", "ωB97M-V": 1.28, "PBE0-D3(BJ)": 1.2, "r²SCAN-D4": 1.17, "B2GP-PLYP-D3(BJ)": 1.31}, {"member": "e⁻ + GeMe3(acac) → GeMe3 + acac⁻ (X = acac, acetylacetonato)", "ωB97M-V": 0.65, "PBE0-D3(BJ)": 0.52, "r²SCAN-D4": 0.46, "B2GP-PLYP-D3(BJ)": 0.68}, {"member": "e⁻ + GeMe3(Me-amd) → GeMe3 + Me-amd⁻ (X = Me-amd, N,N'-dimethylacetamidinato)", "ωB97M-V": 1.71, "PBE0-D3(BJ)": 1.67, "r²SCAN-D4": 1.53, "B2GP-PLYP-D3(BJ)": 1.77}, {"member": "e⁻ + GeMe3(dmae) → GeMe3 + dmae⁻ (X = dmae, 2-dimethylaminoethoxo)", "ωB97M-V": 2.28, "PBE0-D3(BJ)": 2.16, "r²SCAN-D4": 2.05, "B2GP-PLYP-D3(BJ)": 2.32}, {"member": "e⁻ + GeMe3(dmp) → GeMe3 + dmp⁻ (X = dmp, 3-dimethylaminopropyl)", "ωB97M-V": 3.3, "PBE0-D3(BJ)": 3.31, "r²SCAN-D4": 3.16, "B2GP-PLYP-D3(BJ)": 3.39}], "agreement": {"margin": 0.05, "all methods": {"on_each_member's_sign": {"agree": 44, "disagree": 0}, "on_each_pair's_order": {"agree": 888, "disagree": 6, "too_close_to_tell": 52}}, "PBE0-D3(BJ) against ωB97M-V": {"on_each_member's_sign": {"agree": 44, "disagree": 0}, "on_each_pair's_order": {"agree": 907, "disagree": 2, "too_close_to_tell": 37}, "mean_difference": -0.0216, "mean_absolute_difference_as_percent_of_the_mean_size": 2.7, "mean_absolute_difference_in_changes_between_members_as_percent_of_their_mean_size": 7.0}, "r²SCAN-D4 against ωB97M-V": {"on_each_member's_sign": {"agree": 44, "disagree": 0}, "on_each_pair's_order": {"agree": 897, "disagree": 5, "too_close_to_tell": 44}, "mean_difference": -0.125, "mean_absolute_difference_as_percent_of_the_mean_size": 6.2, "mean_absolute_difference_in_changes_between_members_as_percent_of_their_mean_size": 9.2}, "B2GP-PLYP-D3(BJ) against ωB97M-V": {"on_each_member's_sign": {"agree": 44, "disagree": 0}, "on_each_pair's_order": {"agree": 910, "disagree": 1, "too_close_to_tell": 35}, "mean_difference": 0.0698, "mean_absolute_difference_as_percent_of_the_mean_size": 3.4, "mean_absolute_difference_in_changes_between_members_as_percent_of_their_mean_size": 5.0}, "CCSD(T) against ωB97M-V": {"on_each_member's_sign": {"agree": 21, "disagree": 0}, "on_each_pair's_order": {"agree": 204, "disagree": 0, "too_close_to_tell": 6}, "mean_difference": 0.061, "mean_absolute_difference_as_percent_of_the_mean_size": 2.8, "mean_absolute_difference_in_changes_between_members_as_percent_of_their_mean_size": 3.1}}}, {"quantity": "the threshold at 0 K of dissociative ionisation, in eV", "methods_and_checks": ["A threshold is the least energy that an electron has to bring for the parts at rest, with no barrier or resonance calculated, and a negative one means that the step gives out energy. Single points in PySCF, in a triple-zeta basis with diffuse functions (quadruple zeta for CCSD(T)), on ωB97X-D3(BJ) structures, with a shared spin–orbit shift and, unless the value is vertical, zero-point energy. A member may never have been made. Each ion has the lowest form that any start reached. Other isomers weren't searched for, and may lie lower. The check that follows covers only the members that are marked as within it. On 16 measured thresholds of dissociative ionisation (of halomethanes, three hydrides and three carbonyls), ωB97M-V is off by a mean of 0.25 eV (2.1%), which passes the limit of 3% that was set beforehand, as do its trends."], "members": [{"member": "e⁻ + GeCpMe3 → GeMe3⁺ + Cp + 2 e⁻ (X = Cp)", "ωB97M-V": 8.99, "PBE0-D3(BJ)": 8.97, "r²SCAN-D4": 8.93, "B2GP-PLYP-D3(BJ)": 9.13}, {"member": "e⁻ + Ge(allyl)Me3 → GeMe3⁺ + allyl + 2 e⁻ (X = allyl, allyl)", "ωB97M-V": 9.02, "PBE0-D3(BJ)": 8.93, "r²SCAN-D4": 8.83, "B2GP-PLYP-D3(BJ)": 9.07, "CCSD(T)": 9.21}, {"member": "e⁻ + GeHMe3 → GeMe3⁺ + H + 2 e⁻ (X = H)", "ωB97M-V": 9.85, "PBE0-D3(BJ)": 9.76, "r²SCAN-D4": 9.87, "B2GP-PLYP-D3(BJ)": 9.82, "CCSD(T)": 10.0}, {"member": "e⁻ + GeMe4 → GeMe3⁺ + CH3 + 2 e⁻ (X = Me)", "ωB97M-V": 9.68, "PBE0-D3(BJ)": 9.61, "r²SCAN-D4": 9.53, "B2GP-PLYP-D3(BJ)": 9.65, "CCSD(T)": 9.81}, {"member": "e⁻ + GeMe3Et → GeMe3⁺ + C2H5 + 2 e⁻ (X = Et)", "ωB97M-V": 9.5, "PBE0-D3(BJ)": 9.42, "r²SCAN-D4": 9.34, "B2GP-PLYP-D3(BJ)": 9.51, "CCSD(T)": 9.67}, {"member": "e⁻ + GeMe3(iPr) → GeMe3⁺ + iPr + 2 e⁻ (X = iPr, isopropyl)", "ωB97M-V": 9.37, "PBE0-D3(BJ)": 9.26, "r²SCAN-D4": 9.18, "B2GP-PLYP-D3(BJ)": 9.4, "CCSD(T)": 9.58}, {"member": "e⁻ + GeMe3(tBu) → GeMe3⁺ + tBu + 2 e⁻ (X = tBu, tert-butyl)", "ωB97M-V": 9.32, "PBE0-D3(BJ)": 9.16, "r²SCAN-D4": 9.09, "B2GP-PLYP-D3(BJ)": 9.36}, {"member": "e⁻ + GeMe3(CH2tBu) → GeMe3⁺ + CH2tBu + 2 e⁻ (X = CH2tBu, neopentyl)", "ωB97M-V": 9.56, "PBE0-D3(BJ)": 9.44, "r²SCAN-D4": 9.37, "B2GP-PLYP-D3(BJ)": 9.55}, {"member": "e⁻ + GeMe3(CH2Ph) → GeMe3⁺ + CH2Ph + 2 e⁻ (X = CH2Ph, benzyl)", "note": "In the reference determinant of B2GP-PLYP-D3(BJ), CH2Ph is a mixture of spins (⟨S²⟩ is 0.95, against 0.75 for a pure doublet), which makes B2GP-PLYP-D3(BJ) less sure.", "ωB97M-V": 9.22, "PBE0-D3(BJ)": 9.13, "r²SCAN-D4": 9.04, "B2GP-PLYP-D3(BJ)": 9.4}, {"member": "e⁻ + GeMe3(CF3) → GeMe3⁺ + CF3 + 2 e⁻ (X = CF3, trifluoromethyl)", "ωB97M-V": 9.84, "PBE0-D3(BJ)": 9.63, "r²SCAN-D4": 9.66, "B2GP-PLYP-D3(BJ)": 9.77}, {"member": "e⁻ + GeMe3(vinyl) → GeMe3⁺ + C2H3 + 2 e⁻ (X = vinyl, vinyl)", "ωB97M-V": 10.01, "PBE0-D3(BJ)": 9.93, "r²SCAN-D4": 9.86, "B2GP-PLYP-D3(BJ)": 10.06, "CCSD(T)": 10.17}, {"member": "e⁻ + GeMe3(SiH3) → GeMe3⁺ + SiH3 + 2 e⁻ (X = SiH3, silyl)", "ωB97M-V": 9.39, "PBE0-D3(BJ)": 9.35, "r²SCAN-D4": 9.32, "B2GP-PLYP-D3(BJ)": 9.41, "CCSD(T)": 9.51}, {"member": "e⁻ + GeMe3(SiMe3) → GeMe3⁺ + SiMe3 + 2 e⁻ (X = SiMe3, trimethylsilyl)", "ωB97M-V": 9.51, "PBE0-D3(BJ)": 9.42, "r²SCAN-D4": 9.39, "B2GP-PLYP-D3(BJ)": 9.53}, {"member": "e⁻ + GeMe3(SiCl3) → GeMe3⁺ + SiCl3 + 2 e⁻ (X = SiCl3, trichlorosilyl)", "ωB97M-V": 9.61, "PBE0-D3(BJ)": 9.54, "r²SCAN-D4": 9.48, "B2GP-PLYP-D3(BJ)": 9.65}, {"member": "e⁻ + GeMe3F → GeMe3⁺ + F + 2 e⁻ (X = F)", "ωB97M-V": 12.0, "PBE0-D3(BJ)": 11.87, "r²SCAN-D4": 12.06, "B2GP-PLYP-D3(BJ)": 12.01, "CCSD(T)": 12.16}, {"member": "e⁻ + GeMe3Cl → GeMe3⁺ + Cl + 2 e⁻ (X = Cl)", "ωB97M-V": 10.74, "PBE0-D3(BJ)": 10.71, "r²SCAN-D4": 10.8, "B2GP-PLYP-D3(BJ)": 10.73, "CCSD(T)": 10.83}, {"member": "e⁻ + GeMe3Br → GeMe3⁺ + Br + 2 e⁻ (X = Br)", "ωB97M-V": 10.05, "PBE0-D3(BJ)": 10.13, "r²SCAN-D4": 10.22, "B2GP-PLYP-D3(BJ)": 10.14, "CCSD(T)": 10.21}, {"member": "e⁻ + GeMe3I → GeMe3⁺ + I + 2 e⁻ (X = I)", "ωB97M-V": 9.35, "PBE0-D3(BJ)": 9.47, "r²SCAN-D4": 9.5, "B2GP-PLYP-D3(BJ)": 9.48, "CCSD(T)": 9.49}, {"member": "e⁻ + GeMe3(NCO) → GeMe3⁺ + NCO + 2 e⁻ (X = NCO, isocyanato)", "ωB97M-V": 10.76, "PBE0-D3(BJ)": 10.74, "r²SCAN-D4": 10.73, "B2GP-PLYP-D3(BJ)": 10.94, "CCSD(T)": 10.95}, {"member": "e⁻ + GeMe3(NH2) → GeMe3⁺ + NH2 + 2 e⁻ (X = NH2, amido)", "ωB97M-V": 10.02, "PBE0-D3(BJ)": 9.93, "r²SCAN-D4": 9.91, "B2GP-PLYP-D3(BJ)": 10.03, "CCSD(T)": 10.18}, {"member": "e⁻ + GeMe3(NHMe) → GeMe3⁺ + NHMe + 2 e⁻ (X = NHMe, methylamido)", "ωB97M-V": 9.71, "PBE0-D3(BJ)": 9.6, "r²SCAN-D4": 9.57, "B2GP-PLYP-D3(BJ)": 9.76, "CCSD(T)": 9.91}, {"member": "e⁻ + GeMe3(NHtBu) → GeMe3⁺ + NHtBu + 2 e⁻ (X = NHtBu, tert-butylamido)", "ωB97M-V": 9.77, "PBE0-D3(BJ)": 9.63, "r²SCAN-D4": 9.6, "B2GP-PLYP-D3(BJ)": 9.82}, {"member": "e⁻ + GeMe3(NMe2) → GeMe3⁺ + NMe2 + 2 e⁻ (X = NMe2, dimethylamido)", "ωB97M-V": 9.47, "PBE0-D3(BJ)": 9.34, "r²SCAN-D4": 9.3, "B2GP-PLYP-D3(BJ)": 9.54, "CCSD(T)": 9.69}, {"member": "e⁻ + GeMe3(NEtMe) → GeMe3⁺ + NEtMe + 2 e⁻ (X = NEtMe, ethylmethylamido)", "ωB97M-V": 9.43, "PBE0-D3(BJ)": 9.3, "r²SCAN-D4": 9.25, "B2GP-PLYP-D3(BJ)": 9.5}, {"member": "e⁻ + GeMe3(NEt2) → GeMe3⁺ + NEt2 + 2 e⁻ (X = NEt2, diethylamido)", "ωB97M-V": 9.41, "PBE0-D3(BJ)": 9.28, "r²SCAN-D4": 9.23, "B2GP-PLYP-D3(BJ)": 9.5}, {"member": "e⁻ + GeMe3(NiPr2) → GeMe3⁺ + NiPr2 + 2 e⁻ (X = NiPr2, diisopropylamido)", "ωB97M-V": 9.37, "PBE0-D3(BJ)": 9.22, "r²SCAN-D4": 9.15, "B2GP-PLYP-D3(BJ)": 9.43}, {"member": "e⁻ + GeMe3(NC4H8) → GeMe3⁺ + NC4H8 + 2 e⁻ (X = NC4H8, pyrrolidino)", "ωB97M-V": 9.45, "PBE0-D3(BJ)": 9.32, "r²SCAN-D4": 9.27, "B2GP-PLYP-D3(BJ)": 9.54}, {"member": "e⁻ + GeMe3(NSi2H6) → GeMe3⁺ + NSi2H6 + 2 e⁻ (X = NSi2H6, disilylamido)", "ωB97M-V": 10.41, "PBE0-D3(BJ)": 10.31, "r²SCAN-D4": 10.24, "B2GP-PLYP-D3(BJ)": 10.56, "CCSD(T)": 10.65}, {"member": "e⁻ + GeMe3(OH) → GeMe3⁺ + OH + 2 e⁻ (X = OH, hydroxo)", "ωB97M-V": 10.78, "PBE0-D3(BJ)": 10.67, "r²SCAN-D4": 10.76, "B2GP-PLYP-D3(BJ)": 10.82, "CCSD(T)": 10.97}, {"member": "e⁻ + GeMe3(OMe) → GeMe3⁺ + OCH3 + 2 e⁻ (X = OMe, methoxo)", "ωB97M-V": 10.2, "PBE0-D3(BJ)": 10.06, "r²SCAN-D4": 10.11, "B2GP-PLYP-D3(BJ)": 10.31, "CCSD(T)": 10.46}, {"member": "e⁻ + GeMe3(OiPr) → GeMe3⁺ + OiPr + 2 e⁻ (X = OiPr, isopropoxo)", "ωB97M-V": 10.29, "PBE0-D3(BJ)": 10.13, "r²SCAN-D4": 10.18, "B2GP-PLYP-D3(BJ)": 10.4}, {"member": "e⁻ + GeMe3(OtBu) → GeMe3⁺ + OtBu + 2 e⁻ (X = OtBu, tert-butoxo)", "ωB97M-V": 10.25, "PBE0-D3(BJ)": 10.09, "r²SCAN-D4": 10.13, "B2GP-PLYP-D3(BJ)": 10.36}, {"member": "e⁻ + GeMe3(OCH2CF3) → GeMe3⁺ + OCH2CF3 + 2 e⁻ (X = OCH2CF3, 2,2,2-trifluoroethoxo)", "ωB97M-V": 10.4, "PBE0-D3(BJ)": 10.23, "r²SCAN-D4": 10.29, "B2GP-PLYP-D3(BJ)": 10.5}, {"member": "e⁻ + GeMe3(OPh) → GeMe3⁺ + OPh + 2 e⁻ (X = OPh, phenoxo)", "note": "In the reference determinant of B2GP-PLYP-D3(BJ), OPh is a mixture of spins (⟨S²⟩ is 0.97, against 0.75 for a pure doublet), which makes B2GP-PLYP-D3(BJ) less sure.", "ωB97M-V": 9.6, "PBE0-D3(BJ)": 9.48, "r²SCAN-D4": 9.5, "B2GP-PLYP-D3(BJ)": 9.87}, {"member": "e⁻ + GeMe3(OSiH3) → GeMe3⁺ + SiH3O + 2 e⁻ (X = OSiH3, siloxo)", "ωB97M-V": 11.03, "PBE0-D3(BJ)": 10.9, "r²SCAN-D4": 10.94, "B2GP-PLYP-D3(BJ)": 11.17, "CCSD(T)": 11.29}, {"member": "e⁻ + GeMe3(OSiMe3) → GeMe3⁺ + OSiMe3 + 2 e⁻ (X = OSiMe3, trimethylsiloxo)", "ωB97M-V": 11.01, "PBE0-D3(BJ)": 10.87, "r²SCAN-D4": 10.9, "B2GP-PLYP-D3(BJ)": 11.16}, {"member": "e⁻ + GeMe3(SMe) → GeMe3⁺ + SMe + 2 e⁻ (X = SMe, methanethiolato)", "ωB97M-V": 9.6, "PBE0-D3(BJ)": 9.58, "r²SCAN-D4": 9.6, "B2GP-PLYP-D3(BJ)": 9.65, "CCSD(T)": 9.76}, {"member": "e⁻ + GeMe3(StBu) → GeMe3⁺ + StBu + 2 e⁻ (X = StBu, tert-butanethiolato)", "ωB97M-V": 9.63, "PBE0-D3(BJ)": 9.59, "r²SCAN-D4": 9.61, "B2GP-PLYP-D3(BJ)": 9.67}, {"member": "e⁻ + GeMe3(O2CH) → GeMe3⁺ + O2CH + 2 e⁻ (X = O2CH, formato)", "ωB97M-V": 10.85, "PBE0-D3(BJ)": 10.63, "r²SCAN-D4": 10.57, "B2GP-PLYP-D3(BJ)": 11.0, "CCSD(T)": 11.08}, {"member": "e⁻ + GeMe3(OAc) → GeMe3⁺ + OAc + 2 e⁻ (X = OAc, acetato)", "ωB97M-V": 10.74, "PBE0-D3(BJ)": 10.48, "r²SCAN-D4": 10.4, "B2GP-PLYP-D3(BJ)": 10.72}, {"member": "e⁻ + GeMe3(acac) → GeMe3⁺ + acac + 2 e⁻ (X = acac, acetylacetonato)", "ωB97M-V": 9.6, "PBE0-D3(BJ)": 9.47, "r²SCAN-D4": 9.53, "B2GP-PLYP-D3(BJ)": 9.74}, {"member": "e⁻ + GeMe3(Me-amd) → GeMe3⁺ + Me-amd + 2 e⁻ (X = Me-amd, N,N'-dimethylacetamidinato)", "ωB97M-V": 9.63, "PBE0-D3(BJ)": 9.5, "r²SCAN-D4": 9.46, "B2GP-PLYP-D3(BJ)": 9.8}, {"member": "e⁻ + GeMe3(dmae) → GeMe3⁺ + dmae + 2 e⁻ (X = dmae, 2-dimethylaminoethoxo)", "ωB97M-V": 10.25, "PBE0-D3(BJ)": 9.99, "r²SCAN-D4": 9.92, "B2GP-PLYP-D3(BJ)": 10.4}, {"member": "e⁻ + GeMe3(dmp) → GeMe3⁺ + dmp + 2 e⁻ (X = dmp, 3-dimethylaminopropyl)", "ωB97M-V": 9.57, "PBE0-D3(BJ)": 9.46, "r²SCAN-D4": 9.39, "B2GP-PLYP-D3(BJ)": 9.58}], "agreement": {"margin": 0.05, "all methods": {"on_each_member's_sign": {"agree": 44, "disagree": 0}, "on_each_pair's_order": {"agree": 799, "disagree": 35, "too_close_to_tell": 112}}, "PBE0-D3(BJ) against ωB97M-V": {"on_each_member's_sign": {"agree": 44, "disagree": 0}, "on_each_pair's_order": {"agree": 838, "disagree": 8, "too_close_to_tell": 100}, "mean_difference": -0.107, "mean_absolute_difference_as_percent_of_the_mean_size": 1.2, "mean_absolute_difference_in_changes_between_members_as_percent_of_their_mean_size": 11.0}, "r²SCAN-D4 against ωB97M-V": {"on_each_member's_sign": {"agree": 44, "disagree": 0}, "on_each_pair's_order": {"agree": 834, "disagree": 15, "too_close_to_tell": 97}, "mean_difference": -0.119, "mean_absolute_difference_as_percent_of_the_mean_size": 1.4, "mean_absolute_difference_in_changes_between_members_as_percent_of_their_mean_size": 16.8}, "B2GP-PLYP-D3(BJ) against ωB97M-V": {"on_each_member's_sign": {"agree": 44, "disagree": 0}, "on_each_pair's_order": {"agree": 838, "disagree": 4, "too_close_to_tell": 104}, "mean_difference": 0.0727, "mean_absolute_difference_as_percent_of_the_mean_size": 0.8, "mean_absolute_difference_in_changes_between_members_as_percent_of_their_mean_size": 11.6}, "CCSD(T) against ωB97M-V": {"on_each_member's_sign": {"agree": 21, "disagree": 0}, "on_each_pair's_order": {"agree": 198, "disagree": 0, "too_close_to_tell": 12}, "mean_difference": 0.18, "mean_absolute_difference_as_percent_of_the_mean_size": 1.8, "mean_absolute_difference_in_changes_between_members_as_percent_of_their_mean_size": 6.4}}}, {"quantity": "the threshold at 0 K of dissociative attachment, with the electron on what remains, in eV", "methods_and_checks": ["A threshold is the least energy that an electron has to bring for the parts at rest, with no barrier or resonance calculated, and a negative one means that the step gives out energy. Single points in PySCF, in a triple-zeta basis with diffuse functions (quadruple zeta for CCSD(T)), on ωB97X-D3(BJ) structures, with a shared spin–orbit shift and, unless the value is vertical, zero-point energy. A member may never have been made. Each ion has the lowest form that any start reached. Other isomers weren't searched for, and may lie lower. Thresholds of attachment aren't checked against measurements."], "members": [{"member": "e⁻ + GeCpMe3 → GeMe3⁻ + Cp (X = Cp)", "ωB97M-V": 1.54, "PBE0-D3(BJ)": 1.6, "r²SCAN-D4": 1.44, "B2GP-PLYP-D3(BJ)": 1.72}, {"member": "e⁻ + Ge(allyl)Me3 → GeMe3⁻ + allyl (X = allyl, allyl)", "ωB97M-V": 1.56, "PBE0-D3(BJ)": 1.56, "r²SCAN-D4": 1.34, "B2GP-PLYP-D3(BJ)": 1.66, "CCSD(T)": 1.62}, {"member": "e⁻ + GeHMe3 → GeMe3⁻ + H (X = H)", "ωB97M-V": 2.39, "PBE0-D3(BJ)": 2.39, "r²SCAN-D4": 2.38, "B2GP-PLYP-D3(BJ)": 2.41, "CCSD(T)": 2.41}, {"member": "e⁻ + GeMe4 → GeMe3⁻ + CH3 (X = Me)", "ωB97M-V": 2.22, "PBE0-D3(BJ)": 2.24, "r²SCAN-D4": 2.04, "B2GP-PLYP-D3(BJ)": 2.24, "CCSD(T)": 2.22}, {"member": "e⁻ + GeMe3Et → GeMe3⁻ + C2H5 (X = Et)", "ωB97M-V": 2.05, "PBE0-D3(BJ)": 2.05, "r²SCAN-D4": 1.84, "B2GP-PLYP-D3(BJ)": 2.09, "CCSD(T)": 2.09}, {"member": "e⁻ + GeMe3(iPr) → GeMe3⁻ + iPr (X = iPr, isopropyl)", "ωB97M-V": 1.92, "PBE0-D3(BJ)": 1.89, "r²SCAN-D4": 1.69, "B2GP-PLYP-D3(BJ)": 1.98, "CCSD(T)": 1.99}, {"member": "e⁻ + GeMe3(tBu) → GeMe3⁻ + tBu (X = tBu, tert-butyl)", "ωB97M-V": 1.86, "PBE0-D3(BJ)": 1.79, "r²SCAN-D4": 1.6, "B2GP-PLYP-D3(BJ)": 1.95}, {"member": "e⁻ + GeMe3(CH2tBu) → GeMe3⁻ + CH2tBu (X = CH2tBu, neopentyl)", "ωB97M-V": 2.1, "PBE0-D3(BJ)": 2.08, "r²SCAN-D4": 1.87, "B2GP-PLYP-D3(BJ)": 2.14}, {"member": "e⁻ + GeMe3(CH2Ph) → GeMe3⁻ + CH2Ph (X = CH2Ph, benzyl)", "note": "In the reference determinant of B2GP-PLYP-D3(BJ), CH2Ph is a mixture of spins (⟨S²⟩ is 0.95, against 0.75 for a pure doublet), which makes B2GP-PLYP-D3(BJ) less sure.", "ωB97M-V": 1.77, "PBE0-D3(BJ)": 1.77, "r²SCAN-D4": 1.55, "B2GP-PLYP-D3(BJ)": 1.99}, {"member": "e⁻ + GeMe3(CF3) → GeMe3⁻ + CF3 (X = CF3, trifluoromethyl)", "ωB97M-V": 2.39, "PBE0-D3(BJ)": 2.27, "r²SCAN-D4": 2.16, "B2GP-PLYP-D3(BJ)": 2.36}, {"member": "e⁻ + GeMe3(vinyl) → GeMe3⁻ + C2H3 (X = vinyl, vinyl)", "ωB97M-V": 2.56, "PBE0-D3(BJ)": 2.57, "r²SCAN-D4": 2.37, "B2GP-PLYP-D3(BJ)": 2.64, "CCSD(T)": 2.58}, {"member": "e⁻ + GeMe3(SiH3) → GeMe3⁻ + SiH3 (X = SiH3, silyl)", "ωB97M-V": 1.93, "PBE0-D3(BJ)": 1.98, "r²SCAN-D4": 1.83, "B2GP-PLYP-D3(BJ)": 2.0, "CCSD(T)": 1.92}, {"member": "e⁻ + GeMe3(SiMe3) → GeMe3⁻ + SiMe3 (X = SiMe3, trimethylsilyl)", "ωB97M-V": 2.06, "PBE0-D3(BJ)": 2.06, "r²SCAN-D4": 1.89, "B2GP-PLYP-D3(BJ)": 2.12}, {"member": "e⁻ + GeMe3(SiCl3) → GeMe3⁻ + SiCl3 (X = SiCl3, trichlorosilyl)", "ωB97M-V": 2.15, "PBE0-D3(BJ)": 2.18, "r²SCAN-D4": 1.99, "B2GP-PLYP-D3(BJ)": 2.24}, {"member": "e⁻ + GeMe3F → GeMe3⁻ + F (X = F)", "ωB97M-V": 4.54, "PBE0-D3(BJ)": 4.5, "r²SCAN-D4": 4.56, "B2GP-PLYP-D3(BJ)": 4.6, "CCSD(T)": 4.57}, {"member": "e⁻ + GeMe3Cl → GeMe3⁻ + Cl (X = Cl)", "ωB97M-V": 3.29, "PBE0-D3(BJ)": 3.35, "r²SCAN-D4": 3.31, "B2GP-PLYP-D3(BJ)": 3.31, "CCSD(T)": 3.24}, {"member": "e⁻ + GeMe3Br → GeMe3⁻ + Br (X = Br)", "ωB97M-V": 2.6, "PBE0-D3(BJ)": 2.77, "r²SCAN-D4": 2.73, "B2GP-PLYP-D3(BJ)": 2.73, "CCSD(T)": 2.62}, {"member": "e⁻ + GeMe3I → GeMe3⁻ + I (X = I)", "ωB97M-V": 1.9, "PBE0-D3(BJ)": 2.1, "r²SCAN-D4": 2.01, "B2GP-PLYP-D3(BJ)": 2.06, "CCSD(T)": 1.9}, {"member": "e⁻ + GeMe3(NCO) → GeMe3⁻ + NCO (X = NCO, isocyanato)", "ωB97M-V": 3.3, "PBE0-D3(BJ)": 3.38, "r²SCAN-D4": 3.24, "B2GP-PLYP-D3(BJ)": 3.53, "CCSD(T)": 3.36}, {"member": "e⁻ + GeMe3(NH2) → GeMe3⁻ + NH2 (X = NH2, amido)", "ωB97M-V": 2.57, "PBE0-D3(BJ)": 2.56, "r²SCAN-D4": 2.42, "B2GP-PLYP-D3(BJ)": 2.62, "CCSD(T)": 2.59}, {"member": "e⁻ + GeMe3(NHMe) → GeMe3⁻ + NHMe (X = NHMe, methylamido)", "ωB97M-V": 2.26, "PBE0-D3(BJ)": 2.24, "r²SCAN-D4": 2.08, "B2GP-PLYP-D3(BJ)": 2.35, "CCSD(T)": 2.32}, {"member": "e⁻ + GeMe3(NHtBu) → GeMe3⁻ + NHtBu (X = NHtBu, tert-butylamido)", "ωB97M-V": 2.31, "PBE0-D3(BJ)": 2.27, "r²SCAN-D4": 2.11, "B2GP-PLYP-D3(BJ)": 2.4}, {"member": "e⁻ + GeMe3(NMe2) → GeMe3⁻ + NMe2 (X = NMe2, dimethylamido)", "ωB97M-V": 2.01, "PBE0-D3(BJ)": 1.98, "r²SCAN-D4": 1.81, "B2GP-PLYP-D3(BJ)": 2.12, "CCSD(T)": 2.11}, {"member": "e⁻ + GeMe3(NEtMe) → GeMe3⁻ + NEtMe (X = NEtMe, ethylmethylamido)", "ωB97M-V": 1.97, "PBE0-D3(BJ)": 1.94, "r²SCAN-D4": 1.76, "B2GP-PLYP-D3(BJ)": 2.09}, {"member": "e⁻ + GeMe3(NEt2) → GeMe3⁻ + NEt2 (X = NEt2, diethylamido)", "ωB97M-V": 1.96, "PBE0-D3(BJ)": 1.92, "r²SCAN-D4": 1.74, "B2GP-PLYP-D3(BJ)": 2.08}, {"member": "e⁻ + GeMe3(NiPr2) → GeMe3⁻ + NiPr2 (X = NiPr2, diisopropylamido)", "ωB97M-V": 1.91, "PBE0-D3(BJ)": 1.86, "r²SCAN-D4": 1.65, "B2GP-PLYP-D3(BJ)": 2.02}, {"member": "e⁻ + GeMe3(NC4H8) → GeMe3⁻ + NC4H8 (X = NC4H8, pyrrolidino)", "ωB97M-V": 2.0, "PBE0-D3(BJ)": 1.95, "r²SCAN-D4": 1.78, "B2GP-PLYP-D3(BJ)": 2.13}, {"member": "e⁻ + GeMe3(NSi2H6) → GeMe3⁻ + NSi2H6 (X = NSi2H6, disilylamido)", "ωB97M-V": 2.96, "PBE0-D3(BJ)": 2.95, "r²SCAN-D4": 2.75, "B2GP-PLYP-D3(BJ)": 3.14, "CCSD(T)": 3.06}, {"member": "e⁻ + GeMe3(OH) → GeMe3⁻ + OH (X = OH, hydroxo)", "ωB97M-V": 3.33, "PBE0-D3(BJ)": 3.3, "r²SCAN-D4": 3.27, "B2GP-PLYP-D3(BJ)": 3.4, "CCSD(T)": 3.38}, {"member": "e⁻ + GeMe3(OMe) → GeMe3⁻ + OCH3 (X = OMe, methoxo)", "ωB97M-V": 2.75, "PBE0-D3(BJ)": 2.69, "r²SCAN-D4": 2.62, "B2GP-PLYP-D3(BJ)": 2.89, "CCSD(T)": 2.88}, {"member": "e⁻ + GeMe3(OiPr) → GeMe3⁻ + OiPr (X = OiPr, isopropoxo)", "ωB97M-V": 2.83, "PBE0-D3(BJ)": 2.77, "r²SCAN-D4": 2.69, "B2GP-PLYP-D3(BJ)": 2.99}, {"member": "e⁻ + GeMe3(OtBu) → GeMe3⁻ + OtBu (X = OtBu, tert-butoxo)", "ωB97M-V": 2.8, "PBE0-D3(BJ)": 2.72, "r²SCAN-D4": 2.64, "B2GP-PLYP-D3(BJ)": 2.95}, {"member": "e⁻ + GeMe3(OCH2CF3) → GeMe3⁻ + OCH2CF3 (X = OCH2CF3, 2,2,2-trifluoroethoxo)", "ωB97M-V": 2.95, "PBE0-D3(BJ)": 2.87, "r²SCAN-D4": 2.8, "B2GP-PLYP-D3(BJ)": 3.09}, {"member": "e⁻ + GeMe3(OPh) → GeMe3⁻ + OPh (X = OPh, phenoxo)", "note": "In the reference determinant of B2GP-PLYP-D3(BJ), OPh is a mixture of spins (⟨S²⟩ is 0.97, against 0.75 for a pure doublet), which makes B2GP-PLYP-D3(BJ) less sure.", "ωB97M-V": 2.14, "PBE0-D3(BJ)": 2.12, "r²SCAN-D4": 2.01, "B2GP-PLYP-D3(BJ)": 2.45}, {"member": "e⁻ + GeMe3(OSiH3) → GeMe3⁻ + SiH3O (X = OSiH3, siloxo)", "ωB97M-V": 3.57, "PBE0-D3(BJ)": 3.53, "r²SCAN-D4": 3.45, "B2GP-PLYP-D3(BJ)": 3.76, "CCSD(T)": 3.7}, {"member": "e⁻ + GeMe3(OSiMe3) → GeMe3⁻ + OSiMe3 (X = OSiMe3, trimethylsiloxo)", "ωB97M-V": 3.56, "PBE0-D3(BJ)": 3.51, "r²SCAN-D4": 3.41, "B2GP-PLYP-D3(BJ)": 3.75}, {"member": "e⁻ + GeMe3(SMe) → GeMe3⁻ + SMe (X = SMe, methanethiolato)", "ωB97M-V": 2.15, "PBE0-D3(BJ)": 2.22, "r²SCAN-D4": 2.11, "B2GP-PLYP-D3(BJ)": 2.23, "CCSD(T)": 2.18}, {"member": "e⁻ + GeMe3(StBu) → GeMe3⁻ + StBu (X = StBu, tert-butanethiolato)", "ωB97M-V": 2.18, "PBE0-D3(BJ)": 2.23, "r²SCAN-D4": 2.11, "B2GP-PLYP-D3(BJ)": 2.26}, {"member": "e⁻ + GeMe3(O2CH) → GeMe3⁻ + O2CH (X = O2CH, formato)", "ωB97M-V": 3.39, "PBE0-D3(BJ)": 3.27, "r²SCAN-D4": 3.08, "B2GP-PLYP-D3(BJ)": 3.59, "CCSD(T)": 3.49}, {"member": "e⁻ + GeMe3(OAc) → GeMe3⁻ + OAc (X = OAc, acetato)", "ωB97M-V": 3.29, "PBE0-D3(BJ)": 3.12, "r²SCAN-D4": 2.91, "B2GP-PLYP-D3(BJ)": 3.31}, {"member": "e⁻ + GeMe3(acac) → GeMe3⁻ + acac (X = acac, acetylacetonato)", "ωB97M-V": 2.14, "PBE0-D3(BJ)": 2.11, "r²SCAN-D4": 2.04, "B2GP-PLYP-D3(BJ)": 2.33}, {"member": "e⁻ + GeMe3(Me-amd) → GeMe3⁻ + Me-amd (X = Me-amd, N,N'-dimethylacetamidinato)", "ωB97M-V": 2.18, "PBE0-D3(BJ)": 2.14, "r²SCAN-D4": 1.97, "B2GP-PLYP-D3(BJ)": 2.39}, {"member": "e⁻ + GeMe3(dmae) → GeMe3⁻ + dmae (X = dmae, 2-dimethylaminoethoxo)", "ωB97M-V": 2.79, "PBE0-D3(BJ)": 2.63, "r²SCAN-D4": 2.42, "B2GP-PLYP-D3(BJ)": 2.98}, {"member": "e⁻ + GeMe3(dmp) → GeMe3⁻ + dmp (X = dmp, 3-dimethylaminopropyl)", "ωB97M-V": 2.12, "PBE0-D3(BJ)": 2.1, "r²SCAN-D4": 1.9, "B2GP-PLYP-D3(BJ)": 2.17}], "agreement": {"margin": 0.05, "all methods": {"on_each_member's_sign": {"agree": 44, "disagree": 0}, "on_each_pair's_order": {"agree": 800, "disagree": 35, "too_close_to_tell": 111}}, "PBE0-D3(BJ) against ωB97M-V": {"on_each_member's_sign": {"agree": 44, "disagree": 0}, "on_each_pair's_order": {"agree": 839, "disagree": 8, "too_close_to_tell": 99}, "mean_difference": -0.0164, "mean_absolute_difference_as_percent_of_the_mean_size": 2.1, "mean_absolute_difference_in_changes_between_members_as_percent_of_their_mean_size": 10.8}, "r²SCAN-D4 against ωB97M-V": {"on_each_member's_sign": {"agree": 44, "disagree": 0}, "on_each_pair's_order": {"agree": 831, "disagree": 15, "too_close_to_tell": 100}, "mean_difference": -0.156, "mean_absolute_difference_as_percent_of_the_mean_size": 6.9, "mean_absolute_difference_in_changes_between_members_as_percent_of_their_mean_size": 16.8}, "B2GP-PLYP-D3(BJ) against ωB97M-V": {"on_each_member's_sign": {"agree": 44, "disagree": 0}, "on_each_pair's_order": {"agree": 838, "disagree": 4, "too_close_to_tell": 104}, "mean_difference": 0.114, "mean_absolute_difference_as_percent_of_the_mean_size": 4.7, "mean_absolute_difference_in_changes_between_members_as_percent_of_their_mean_size": 11.6}, "CCSD(T) against ωB97M-V": {"on_each_member's_sign": {"agree": 21, "disagree": 0}, "on_each_pair's_order": {"agree": 198, "disagree": 0, "too_close_to_tell": 12}, "mean_difference": 0.0467, "mean_absolute_difference_as_percent_of_the_mean_size": 2.0, "mean_absolute_difference_in_changes_between_members_as_percent_of_their_mean_size": 6.6}}}]}